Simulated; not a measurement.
{"formula": "Al4GeO8", "space_group": "C2/m", "property": "point defect", "of": {"defect": "N on O's site", "site": ["O", "4i", 0.4386, 0, 0.0773]}, "method": {"name": "HSE06 supercell at one k-point, with the atoms held where r²SCAN left them after a search in PBEsol, and corrected for its size", "program": "VASP 6.6.1, with our DFT code for the band gap and the permittivities, and pydefect 0.10.1 for the correction"}, "notes": ["Only the nearest neighbours are listed, so longer bonds may be left out.", "The remaining notes are on the crystal's structure and ground state.", "The gap in r²SCAN is typically 20 to 30% too narrow, by our tests."], "caution": "Some of these results are doubtful; see the notes after them.", "structure": {"cell": {"a": 11.731, "b": 2.911, "c": 9.144, "beta": 124.61}, "sites": [["Al", "4i", 0.2396, 0, 0.6357], ["Al", "4i", 0.4622, 0, 0.2856], ["Ge", "2a", 0, 0, 0], ["O", "4i", 0.1072, 0, 0.69], ["O", "4i", 0.1651, 0, 0.2205], ["O", "4i", 0.3557, 0, 0.5403], ["O", "4i", 0.4386, 0, 0.0773]], "relaxed_in": "r²SCAN", "starting_structure": "a calculated one, made by putting other elements into a structure from the Materials Project or the Crystallography Open Database and relaxing it with the learned potential PET-OMat"}, "values": {"host_band_gap_eV": 5.95, "stable_charges": [0, -1], "further_charges_may_be_stable": true, "transition_levels": [{"charges": "0/-1", "above_valence_band_eV": 2.78, "below_conduction_band_eV": 3.17}]}, "ground_state": {"method": "r²SCAN", "program": "our DFT code", "energy_above_hull_meV_per_atom": 16, "magnetic_order": "none"}, "notes_on_the_results": {"notes": ["Charges from +1 to −1 were calculated, in a supercell of 104 atoms whose images lie 10.8 Å apart. There, at one mean-value k-point, away from Γ, VASP relaxed eleven defect structures with PBEsol, and then, with r²SCAN, the best at each charge that the defect held. A relaxation stops, often at its first step in the second functional, once it is predicted to gain under 4 meV more in the first or 8 meV in the second, and that gain is counted. One that runs out of steps may have up to 50 meV left. The size correction (after Kumagai and Oba) uses a static permittivity of 7.5 to 9.0 by axis. Of three sites it is on the one that is lowest at a charge of −1, by 0.34 and 0.63 eV in PBEsol. Its other charges were started only there, and on another site its levels may differ. Of the four sites that O has, only three were calculated.", "VASP then ran HSE06 on three of the defect's structures and on the perfect cell, with the atoms held. Those are the states that were stable in r²SCAN or might become so, and the hybrid hasn't tested any other charge. The valence-band top is the perfect cell's highest level, moved by r²SCAN's step from its k-point to the true top, and the gap of 5.9 eV is HSE06's by our DFT code.", "The study in r²SCAN has these doubts. At a charge of +1, but for the move of the valence-band top to HSE06's, holes are bound hardly more deeply than in the perfect crystal, if at all, and may lie on the host. So that charge isn't counted. Whether a charge more positive than 0 is stable isn't known, since that turns on an energy that this method can't give. The hybrid ran only on its structures, so a level beside a charge of +1 isn't settled here either.", "As the Fermi level rises through the gap, the defect's charge goes from 0 to −1. (0/−1) lies 2.78 eV above the valence-band top and 3.17 eV below the conduction-band bottom. No positive state was found to be stable in the gap (though the crossing (+1/0) lies only 0.31 eV inside the valence band).", "Counting from the valence-band top, the study from r²SCAN's energies, in the same gap, has (+1/0) at 0.27 eV; (0/−1) at 2.90 eV. Not all of that study's levels are settled.", "At a charge of −1, it has 1 Al at 1.77 Å and 2 Ge at 1.86 Å, where O had 1 Al at 1.76 Å and 2 Ge at 1.93 Å. At a charge of 0, with one unpaired electron and 81% of the atoms' spin on one N, it has 1 Al at 1.85 Å and 2 Ge at 1.94 Å, where O had 1 Al at 1.76 Å and 2 Ge at 1.93 Å.", "At a charge of +1, HSE06 leaves a force of 1.0 eV/Å, net of any in the perfect cell, on an atom of a localised state that misses being stable by 0.31 eV, so that state might gain up to some tenths of an eV by relaxing.", "HSE06 often makes so wide a gap too narrow, by a few tenths of an eV or, in the widest, by over 2 eV, so levels may lie further from one edge or both than is given, and one just inside the true gap may be missed."], "on_the_method": {"known_error": "Only two deep acceptors' levels were checked, which were 0.06 and 0.13 eV deeper than measured."}}, "run_times": {"this_property": ["Our DFT code, r²SCAN single point (13 atoms, 80 k-points): 5 s on 4 vCPUs (Intel Xeon).", "Our DFT code, HSE06 single point with band energies (13 atoms, 48 k-points, bands at 1 k-point): 23 s on 16 vCPUs (Intel Xeon).", "Our DFT code, r²SCAN single point with band energies (13 atoms, 144 k-points, bands at 4 k-points): 9 s on 4 vCPUs (Intel Xeon Platinum 8488C).", "Our DFT code, r²SCAN DFPT Γ-point phonons, permittivity and Born charges with their ground state (13 atoms, 80 k-points, further k-points of its own for the field's response): 13 s on 16 vCPUs (AMD EPYC).", "pydefect, finite-size charge corrections, 12 runs: 2 to 3 s each on 4 vCPUs (AMD EPYC), summing to 32 s.", "Its runs, timed or not, include those on the perfect crystal, and the semilocal search for the defect's structures."]}}